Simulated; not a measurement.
{"formula": "CuI", "space_group": "F-43m", "property": "relaxed structure and ground state", "method": {"name": "r²SCAN", "program": "dft", "spin_orbit_shift_from": {"band gap": "r²SCAN+SOC", "formation energy": "r²SCAN+SOC"}, "in_general": "The crystal is relaxed with density functional theory in a plane-wave PAW code, using r²SCAN, a meta-GGA functional, with spin. DFT starts from a learned potential's guess (PET-MAD or PET-OMat) where that lies near the starting structure, and from the starting structure too where the guess goes far. A few collinear magnetic orders are tried wherever a moment survives, and the relaxation keeps the starting symmetry unless such an order lowers it. All this is at 0 K, for perfectly ordered crystals, without zero-point energy, spin–orbit coupling, a Hubbard U or long-range dispersion forces.", "caveats": ["r²SCAN binds monovalent Cu in halides too weakly against divalent Cu and the metal, by 0.3 to 0.5 eV for each Cu atom in our tests against measurement. So it makes the real CuCl, CuBr and CuI unstable, and halides with less Cu too stable."]}, "notes": ["r²SCAN binds monovalent Cu in halides too weakly against divalent Cu and the metal, by 0.3 to 0.5 eV for each Cu atom in our tests against measurement. So it makes the real CuCl, CuBr and CuI unstable, and halides with less Cu too stable."], "structure": {"cell": {"a": 6.023}, "sites": [["Cu", "4a", 0, 0, 0], ["I", "4c", 0.25, 0.25, 0.25]], "relaxed_in": "r²SCAN", "starting_structure": "a measured one from the Crystallography Open Database", "before_relaxation": {"space_group": "F-43m", "cell": {"a": 6.054}, "sites": [["Cu", "4a", 0, 0, 0], ["I", "4c", 0.25, 0.25, 0.25]]}}, "values": {"volume_Å3_per_atom": 27.31, "density_g_per_cm3": 5.79, "formation_energy_eV_per_atom": -0.192, "cohesive_energy_eV_per_atom": 2.77, "band_gap_eV": 1.67, "least_direct_gap_eV": 1.67, "formation_energy_with_spin_orbit_eV_per_atom": -0.177, "band_gap_with_spin_orbit_eV": 1.52, "magnetic_order": "none"}, "measured": ["Measured at an unlisted temperature: a = 6.054 Å (Hull and Keen, Physical Review B, 1994; COD 9013920). The relaxed volume is 1.5% smaller."], "notes_on_the_results": {"notes": ["Relaxed CuI: space group F-43m, 2 atoms in the primitive cell, 27.31 Å³ per atom, 5.79 g/cm³", "Neighbours: Cu has 4 I at 2.61 Å [CuI₄ tetrahedron]. I has 4 Cu at 2.61 Å.", "Formation energy: −0.192 eV per atom, from fcc Cu (space group Fm-3m) and solid I₂ (space group Cmce).", "Magnetism: no moments survive from a start with parallel spins.", "Band gap (r²SCAN): 1.67 eV, direct, at Γ.", "Band gap in r²SCAN, with spin–orbit coupling: 1.52 eV, against 1.67 eV without it. With it the gap is direct, or nearly so.", "In r²SCAN the coupling raises the formation energy by 0.015 eV per atom, to −0.177."]}, "run_times": {"this_calculation": ["r²SCAN single point, 3 runs (2 atoms): from 1 s (5×5×5 k-mesh) to 4 s (6×6×6 k-mesh, spin-polarised) on 4 vCPUs, summing to 7 s.", "r²SCAN relaxation (2 atoms, 6×6×6 k-mesh, 3 steps): 5 s on 4 vCPUs (Intel Xeon 6975P-C).", "r²SCAN single point with band energies, 2 runs (2 atoms, 6×6×6 k-mesh): 1 s (bands at 2 k-points) and 2 s (bands at 45 k-points) on 4 vCPUs (Intel Xeon).", "r²SCAN+SOC single point with band energies, 2 runs (2 atoms, 5×5×5 k-mesh): 3 s (bands at 6 k-points) and 7 s (with a search for the band edges over many further k-points) on 4 vCPUs (Intel Xeon).", "Together these used 1.7 vCPU-minutes."]}}